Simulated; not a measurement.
{"formula": "HfNb6Mo2", "space_group": "C2/m", "property": "optical response and colour of a metal", "method": {"name": "r²SCAN", "program": "dft", "known_error": "In our tests on 21 metals, its reflectance near 633 nm missed the measured one by 4 percentage points in the median, but by 19 to 28 in copper, TiN and AuAl₂, and in an earlier test by 38 in VN."}, "notes": ["The spectrum is that of independent particles, without local fields or spin–orbit coupling. The free electrons' damping isn't calculated, but taken as 0.1 eV. The transitions between bands are smeared by 0.1 eV, and their lifetimes, which would smooth peaks and dips, are left out.", "A reflectance is a flat surface's at normal incidence, and the colour is that of its mirror reflection in daylight. They and ε are means over polarisations. The film is free-standing and has that mean ε, and the sunlight is AM1.5G. The sphere is far smaller than the wavelength, and a value for a range is a mean over photon energy.", "The lowest plasmon is taken as the first energy at which ε₁ rises through zero with an ε₂ under 2, or under 5 if that zero is sharp. The strongest peak of energy loss can lie far higher. Over 8 eV ε₁ often grazes zero, so the plasmon can be many eV wide, and another zero could have counted. Its energy hasn't been tested against measurement."], "structure": {"cell": {"a": 10.519, "b": 3.267, "c": 9.971, "beta": 110.57}, "sites": [["Hf", "2a", 0, 0, 0], ["Nb", "4i", 0.0072, 0, 0.3296], ["Nb", "4i", 0.324, 0, 0.1174], ["Nb", "4i", 0.3327, 0, 0.4386], ["Mo", "4i", 0.3285, 0, 0.7692]], "relaxed_in": "r²SCAN", "starting_structure": "a calculated one from the Alexandria database"}, "values": {"unscreened_plasma_energy_of_free_electrons_eV": 5.56, "least_unscreened_plasma_energy_over_polarisations_eV": 4.78, "polarisation_of_plasmon_and_onset": "in the direction in which the crystal conducts best", "lowest_plasmon_eV": 10.58, "interband_onset_eV": null, "reflectance_percent": {"450 nm": 56, "550 nm": 56, "633 nm": 58, "650 nm": 59}, "permittivity_at_633_nm": {"ε1": -3.1, "ε2": 23}, "interband_ε2": {"0.5 eV": 111, "0.75 eV": 66, "1 eV": 41, "1.25 eV": 31, "1.5 eV": 27, "2 eV": 23, "3 eV": 20, "5 eV": 17}, "plasmonic_quality_−ε1/ε2_at_633_nm": 0.14, "colour_CIELAB": {"L*": 80, "a*": 1, "b*": 0, "C*": 1}, "sunlight_absorbed_by_an_opaque_piece_percent": 33, "daylight_through_a_10_nm_film_percent": 19, "width_of_hyperbolic_range_eV": 0.0, "absorption_of_a_small_sphere_in_water_um2_per_um3": {"400 to 700 nm": 12, "700 to 1350 nm": 4.0}, "mean_interband_ε2_from_800_to_2500_nm": 50}, "ground_state": {"method": "r²SCAN", "program": "dft", "energy_above_hull_meV_per_atom": 13, "magnetic_order": "none"}, "notes_on_the_results": {"notes": ["The free electrons' plasma energy is 5.56 eV (6.8 along b, 4.9 nearly perpendicular to the ab plane and 4.8 at 10° from a). The plasmon is given for light polarised in the direction in which the crystal conducts best. With the transitions between bands, the lowest plasmon lies at 10.58 eV, where that polarisation's ε₁ rises through zero and ε₂, with the free electrons' part, is 1.2.", "For light polarised in the direction in which the crystal conducts best, the ε₂ of the transitions between bands is already over 1 at 0.3 eV, the lowest energy that is looked at, so no onset is given. A clear window, in which it stays under 1 just above the plasmon, is looked for only where the plasmon lies under 5 eV.", "At 633 nm, depending on the polarisation, the reflectance runs from 57 to 59%, a contrast of 3 points by the unrounded values.", "The absorption of a small sphere of it in water has no strong, clear peak between 0.5 and 5 eV, but rises to 29 μm² per μm³ by 5 eV. The sphere's plasmon needs ε₁ near −3.5 and a small ε₂.", "From 3.62 eV to 3.76 eV, ε₁ is negative for one polarisation and positive for another, and that is the widest of several such stretches. But to count as hyperbolic it has to be larger in size than ε₂ in both, and no such range is 0.05 eV wide. Within that stretch it comes nearest at 3.68 eV, where ε is −2.3 + 18i along b and 0.13 + 19i nearly perpendicular to the ab plane."]}, "run_times": {"this_property": ["r²SCAN single point with independent-particle optics (9 atoms, 432 k-points, 93 empty bands, k·p interpolation between the k-points): 12 min on 16 vCPUs (AMD EPYC)."]}}